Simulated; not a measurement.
{"formula": "Ti2Pd", "space_group": "I4/mmm", "property": "surface energy and work function", "of": {"face": "(1 0 1)", "termination": "Ti, with Pd at 0.99 Å beneath it as cut"}, "method": {"name": "r²SCAN on a slab", "program": "dft", "known_error": "In our r²SCAN tests, work functions were 0.2 eV too low on average and up to 0.7 (37 faces of 16 crystals), and five elements' mean surface energies within 21% of measurement; compounds' are untested."}, "notes": ["The surface stress is rough: in our test on one face of a metal, it went from 0.8 to 1.9 N/m with the mesh and the thickness.", "The cut breaks 31.0 Ti–Ti (2.78 to 3.26 Å), 24.8 Ti–Pd (2.73 Å) and 6.2 Pd–Pd (3.10 Å) bonds per nm², for the two new faces together.", "The slab is bare and stoichiometric. A learned potential (PET-OMat) chose its cut and starting positions, from which r²SCAN relaxed it. A reconstruction may have been missed, and no other thickness was tried."], "structure": {"cell": {"a": 3.102, "c": 9.933}, "sites": [["Ti", "4e", 0, 0, 0.3359], ["Pd", "2a", 0, 0, 0]], "relaxed_in": "r²SCAN", "starting_structure": "a measured one from the Crystallography Open Database", "slab": {"atoms": 15, "thickness_A": 14.8, "surface_cell": {"a": 3.1, "b": 5.43, "gamma": 106.6}}}, "values": {"surface_energy_J_per_m2": 2.21, "work_function_eV": 3.24, "tensile_surface_stress_averaged_over_directions_N_per_m": 3.0, "outer_atoms_move_out_from_slab_middle_A": {"Ti": -0.17}}, "ground_state": {"method": "r²SCAN", "program": "dft", "energy_above_hull_meV_per_atom": 0, "magnetic_order": "none"}, "run_times": {"this_property": ["The learned potential PET-OMat, first guess at the structure, which DFT may not use (3 atoms): 8 s on 4 vCPUs (AMD EPYC).", "The learned potential PET-OMat, screening and relaxations of candidate slabs, 3 runs (at most 112 atoms): from 21 s (1 face) to 65 s (13 faces) on 16 vCPUs (Intel Xeon), summing to 1.8 min.", "r²SCAN relaxation in a fixed cell (9 atoms, 144 k-points, cell with vacuum, 4 steps): 1.9 min on 4 vCPUs (AMD EPYC).", "r²SCAN relaxation in a fixed cell, 3 runs (cell with vacuum): from 1.7 min (18 atoms, 72 k-points, 4 steps) to 2.8 min (21 atoms, 72 k-points, 4 steps) on 16 vCPUs (AMD EPYC), summing to 6.7 min.", "r²SCAN single point, 4 runs: from 39 s (3 atoms, 4,536 k-points) to 64 s (3 atoms, 4,176 k-points) on 4 vCPUs (Intel Xeon), summing to 3.8 min.", "r²SCAN single point, 4 runs: from 40 s (15 atoms, 180 k-points, cell with vacuum) to 56 s (21 atoms, 144 k-points, cell with vacuum) on 16 vCPUs, summing to 3.2 min.", "Together these used 3.5 vCPU-hours.", "These runs were for 4 cuts of its faces together."]}}